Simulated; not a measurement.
{"formula": "Sm2Fe12P7", "space_group": "P-6", "property": "Bader charges", "method": {"name": "r²SCAN, with Bader's analysis of the density", "program": "our DFT code", "known_error": "In our tests on ten compounds of lanthanides with 4f in the core, our DFT code's charge on the lanthanide was 0.03 to 0.08 e higher than VASP's, and no other element's differed by more."}, "notes": ["Sites are numbered by element in the order of the structure's list, and are given only where an element's atoms differ by 0.05 e or more.", "A range is over the atoms of one site, which the magnetic order or its distortion makes unlike.", "A Bader charge is not an oxidation state: in a salt it's usually smaller, and in an alloy it also counts how the atoms share the space.", "Our own script averages the atoms' charges, and gives any maximum of the density on a bond between two like atoms of a non-metal or metalloid to those atoms.", "Electrons between the atoms, as in an electride, count as an atom's unless the density has a maximum there.", "The remaining notes are on the crystal's structure and ground state.", "Sm is calculated as trivalent, with its 4f electrons held in the core, so their moment and levels are left out. Its PAW file is pslibrary's, regenerated with an added f projector that was set by agreement with VASP.", "r²SCAN puts the magnetic metals Cr, Fe and Co too low in energy beside many of their compounds, so one that has been made can seem unstable, most of all where that element is among its competing phases.", "r²SCAN can give a metal moments that are too large, or that the real one lacks, and can choose the wrong order."], "caution": "The crystal's structure or ground state is in some doubt; see the notes after the results.", "structure": {"cell": {"a": 9.334, "c": 3.6}, "sites": [["Sm", "1a", 0, 0, 0], ["Sm", "1d", "1/3", "2/3", 0.5], ["Fe", "3j", 0.0945, 0.3789, 0], ["Fe", "3j", 0.3967, 0.2211, 0], ["Fe", "3k", 0.0618, 0.7704, 0.5], ["Fe", "3k", 0.5439, 0.1147, 0.5], ["P", "1e", "2/3", "1/3", 0], ["P", "3j", 0.0712, 0.6183, 0], ["P", "3k", 0.2671, 0.0597, 0.5]], "relaxed_in": "r²SCAN", "starting_structure": "a calculated one from the Materials Project"}, "values": {"mean_charges_e": {"Sm": 1.49, "Fe": 0.38, "P": -1.08}, "charges_of_unlike_sites_e": {"Fe1": 0.34, "Fe2": {"from": 0.18, "to": 0.27}, "Fe3": 0.3, "Fe4": {"from": 0.63, "to": 0.69}, "P1": -0.86, "P2": -1.12, "P3": {"from": -1.15, "to": -1.07}}, "mean_basin_volumes_Å3": {"Sm": 16.0, "Fe": 10.8, "P": 15.8}}, "ground_state": {"method": "r²SCAN", "program": "our DFT code", "energy_above_hull_meV_per_atom": 51, "magnetic_order_without_4f_moments": "antiferromagnetic", "kind_of_order_is_decided_in_this_method": false}, "notes_on_the_results": {"notes": ["The remaining notes are on the crystal's structure and ground state.", "The magnetic order is undecided, since the lowest states are too close to rank with confidence.", "A non-collinear magnetic order, of which none was calculated, is likely to be lower.", "In its magnetic order, a distortion strains the crystal by up to 0.3% and shifts atoms by up to 0.07 Å, which is averaged out in the structure that is given."]}, "run_times": {"this_property": ["Our DFT code, r²SCAN single point with Bader charges (42 atoms, 252 k-points, spin-polarised): 20 min on 16 vCPUs (AMD EPYC)."]}}